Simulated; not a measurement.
{"formula": "Li2Ba3Si2", "space_group": "Pbcm", "property": "refractive index and optical absorption", "method": {"name": "r²SCAN by independent particles, moved to HSE06's gap, without excitons, local fields, phonons or spin–orbit coupling", "program": "dft", "known_error": "In our tests on 54 crystals with direct gaps over 1.2 eV, it missed the refractive index measured below the gap by 3% on average, while Abbe numbers were about a quarter too high, and absorption near the edge was often only half the measured."}, "notes": ["Coordinates of k are in the reciprocal axes of the conventional cell."], "caution": "The crystal's structure or ground state is in some doubt; see the notes after the results.", "values": {"refractive_index_at_long_wavelengths": 3.87, "electronic_permittivity": 14.9, "refractive_index_at_589_nm": 3.88, "refractive_index_at_589_nm_by_polarisation": {"along a": 4.13, "along b": 3.77, "along c": 3.76}, "birefringence_at_long_wavelengths": 0.17, "birefringence_at_589_nm": 0.377, "abbe_number": null, "onset_of_direct_absorption_at_1_per_μm_eV": 1.0, "onset_above_band_gap_eV": 0.46, "onset_of_direct_absorption_at_10_per_μm_eV": 1.26, "direct_absorption_at_589_nm_per_μm": 59, "efficiency_of_an_ideal_solar_cell_0.5_μm_thick_by_direct_absorption_percent": 12.7}, "structure": {"cell": {"a": 6.278, "b": 8.993, "c": 15.028}, "sites": [["Li", "8e", 0.0984, 0.0293, 0.0834], ["Ba", "4d", 0.1595, 0.737, 0.25], ["Ba", "8e", 0.3951, 0.1285, 0.6055], ["Si", "4c", 0.8626, 0.25, 0], ["Si", "4d", 0.324, 0.0883, 0.25]], "relaxed_in": "r²SCAN", "starting_structure": "a calculated one from the Alexandria database"}, "ground_state": {"method": "r²SCAN", "program": "dft", "energy_above_hull_meV_per_atom": 24, "magnetic_order": "none"}, "notes_on_the_results": {"notes": ["Every transition is moved up by 0.23 eV, which makes the least direct gap 0.65 eV, as in HSE06. The band gap in HSE06 is 0.55 eV, and without phonons nothing is absorbed between the two.", "The transition across r²SCAN's least direct gap, at the zone-boundary point k = (0.5, 0, 0), is forbidden or nearly so: its Kane energy 2|p|²/m is under 0.01 eV. The first transition at that point whose mean Kane energy is 1 eV or more lies 1.40 eV higher.", "Direct absorption that is under 1 per μm, but can still matter in a thick piece, begins at the least direct gap of 0.65 eV.", "Some polarisation reaches 1 per μm at 0.92 eV, and at 1.02 eV all of them do, a spread of 0.10 eV. By axis, it is first reached at 0.92 eV along a, 1.02 eV along b and 1.02 eV along c.", "Up to 8 eV, the mean ε₂, smoothed by 0.1 eV, has a peak of 21 at 2.0 eV.", "Light of 589 nm lies above the direct gap, so the index there is the real part of a complex one, which we haven't tested and which can change fast with the wavelength. The mean index doesn't rise from 656 nm to 486, where it is 4.44 and 2.90, so it has no Abbe number.", "Sunlight (AM1.5G) offers 65.0 mA/cm² above the band gap of 0.55 eV, of which a film 500 nm thick on a mirror, with no reflection at its front, absorbs 49.9 by direct transitions. With only the radiative loss of a perfect absorber with that gap, a film's efficiency would be 12.7%.", "The onsets share the error of HSE06's gap. In our tests on 27 semiconductors to which it gave under 1 eV, HSE06 missed the measured gap by 0.2 eV on average.", "The remaining notes are on the crystal's structure and ground state.", "In r²SCAN, a gap as narrow as this crystal's is often half the real one, or less."]}, "run_times": {"this_property": ["HSE06 single point with band energies (28 atoms, 8 k-points, bands at 4 k-points): 28 s on 32 vCPUs (AMD EPYC).", "r²SCAN single point with independent-particle optics (28 atoms, 40 k-points, 20-point k-mesh for the optics, 296 bands, k·p interpolation between the k-points): 2.7 min on 16 vCPUs (Intel Xeon).", "r²SCAN single point with independent-particle optics (28 atoms, 40 k-points, 1 k-point for the optics, 97 empty bands): 42 s on 16 vCPUs (Intel Xeon).", "Together these used 70 vCPU-minutes."]}}